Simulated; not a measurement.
{"pair": "Ar–Cs", "atomic_numbers": [18, 55], "series": ["Short-range repulsion between Ar and another atom", "Short-range repulsion between Cs and another atom"], "about": "The energy of two neutral atoms as they're pushed together, over that of the separate atoms in the same method. It sets how an ion scatters and slows in plasma etching, sputtering and implantation. Each value is that of the lowest electronic state found with the nuclei at rest. A real collision can be too fast to stay in that state, and can eject electrons, and in a solid the neighbours change the last few eV.", "method": "All-electron calculations in PySCF, spin-unrestricted, with scalar relativity (spin-free X2C), Gaussian nuclei, density fitting and no spin–orbit coupling. The basis is Dyall's uncontracted all-electron triple-zeta one, to which we added even-tempered diffuse functions, and d and f functions in its gaps. It has no counterpoise correction. Of the functionals, r²SCAN is the main one, and only ωB97M-V has a term for dispersion.", "search": "At each distance r²SCAN searched the spins and the numbers of filled σ, π, δ and φ orbitals, in the like double-zeta basis, with real orbitals and the symmetry C2v. It moved one electron at a time, tried the neighbouring distances' configurations and orbitals, and tried opposite spins on the two atoms. The other methods ranked up to twelve of its configurations within 2 eV of its lowest, in that basis. Its own lowest few and each of theirs were then run in the triple-zeta basis, where each method gives its lowest. They all start from r²SCAN's orbitals, so they can miss a state that it puts higher or lacks, as where Hartree–Fock would part the two spins further, or slide into another of the same symmetry. No solution's stability was tested, so one may be a saddle point, and too high. For each free atom, up to eight within 2 eV were run in every method. A d-block atom was also run from every high-spin filling of its s and d orbitals, and of their hybrids. Under about 100 eV, Hartree–Fock then made a like search of its own for the pair, and gives the lower of its two results. MP2 and CCSD(T) weren't run on that search's states.", "correlated_methods": "CCSD(T) is unrestricted MP2 in the triple-zeta basis, plus the difference between CCSD(T) and MP2 in the double-zeta one, without its highest empty orbitals. For the pair it's the lowest over the configurations that are lowest in r²SCAN, ωB97M-V or MP2. A run with an amplitude over 0.6 has broken down, and isn't counted, for the pair or for an atom. CCSD(T) also needs the same Hartree–Fock determinant in both bases. So under 100 eV it isn't given where a jump in the difference between their MP2 correlation energies suggests otherwise, as at about 0.2% of points. MP2 and CCSD(T) correlate the outer 27 of the 73 electrons, and are given only at distances where a gap still lies between those and the rest. In MP2 tests of four heavy pairs that freeze shallow shells, that raised the repulsion by up to 4% at 20 to 110 eV, and by up to 16% at a few eV.", "formulas": "ZBL, Kr–C and Molière aren't calculations of this pair. They're the general screened Coulomb formulas that simulators of sputtering and implantation use, with the last two on Firsov's screening length, as in SDTrimSP's manual (Mutzke et al., report IPP 2019-02).", "numerical_checks": "A sample of 89 pairs was searched again, about twice as widely. Atoms with open d shells are the hardest to search, and there is one such atom in 39 of those pairs, and two in 14. Of the sample's 1845 distances, the second search was over 0.05 eV lower at 5 (at worst by 0.08 eV, for Mg–La at 2.2 Å, or 4% of its energy of 2.11 eV), and the first at 4 (at worst by 0.12 eV, for Br–Zr at 2 Å, or 7.1% of its energy of -1.67 eV). At 24 test geometries of 12 pairs, a much finer grid, exact integrals on the same density, and dropping fewer nearly dependent functions each moved r²SCAN's repulsion by at most 0.004 eV, and at most 0.7%.", "lab_check": "This sort of pair hasn't been checked against measurements, which we have only for pairs of noble gases. Pairs of noble gases missed our check against 26 curves of 14 pairs, which were fitted to the scattering of fast beams between 1954 and 1974, and mostly come from one review (Leonas, Sov. Phys. Usp. 15, 266 (1973)). At the middles of those curves, from 0.4 to 78 eV, r²SCAN's closest approach is off by a mean 5.4% (the mark was 5%, the signed mean is +3.7% and the worst 13%), CCSD(T)'s by 5.4% and the ZBL formula's by 9.7%. In its changes between pairs, of a mean 0.61 Å, r²SCAN is off by 21% (the mark was a third), with the right sign in 219 of the 222 over 0.1 Å.", "free_atoms_in_r²SCAN": {"Ar": {"spin": 0, "highest_filled_level_eV": -10.71}, "Cs": {"spin": 1, "highest_filled_level_eV": -2.32}}, "energies_eV": [{"distance_Å": 0.25, "r²SCAN": 10145.0, "LDA": 10119.4, "PBE0": 10140.7, "ωB97M-V": 10146.5, "Hartree–Fock": 10165.3, "ZBL": 10218.7, "Kr–C": 9885.9, "Molière": 9928.5}, {"distance_Å": 0.3, "r²SCAN": 6653.2, "LDA": 6633.5, "PBE0": 6650.1, "ωB97M-V": 6654.9, "Hartree–Fock": 6668.7, "ZBL": 6615.1, "Kr–C": 6428.6, "Molière": 6696.8}, {"distance_Å": 0.35, "r²SCAN": 4488.2, "LDA": 4471.6, "PBE0": 4485.7, "ωB97M-V": 4489.5, "Hartree–Fock": 4501.2, "ZBL": 4470.7, "Kr–C": 4354.1, "Molière": 4726.4}, {"distance_Å": 0.4, "r²SCAN": 3156.3, "LDA": 3141.5, "PBE0": 3154.7, "ωB97M-V": 3158.1, "Hartree–Fock": 3170.4, "MP2": 3165.3, "CCSD(T)": 3165.6, "ZBL": 3124.7, "Kr–C": 3042.5, "Molière": 3443.3}, {"distance_Å": 0.45, "r²SCAN": 2302.9, "LDA": 2289.6, "PBE0": 2301.7, "ωB97M-V": 2304.8, "Hartree–Fock": 2317.7, "MP2": 2311.7, "CCSD(T)": 2312.4, "ZBL": 2243.8, "Kr–C": 2180.0, "Molière": 2566.5}, {"distance_Å": 0.5, "r²SCAN": 1730.6, "LDA": 1718.8, "PBE0": 1729.8, "ωB97M-V": 1732.3, "Hartree–Fock": 1745.0, "MP2": 1739.3, "CCSD(T)": 1739.9, "ZBL": 1647.3, "Kr–C": 1594.7, "Molière": 1945.4}, {"distance_Å": 0.6, "r²SCAN": 1004.8, "LDA": 995.5, "PBE0": 1004.4, "ωB97M-V": 1006.4, "Hartree–Fock": 1017.5, "MP2": 1011.9, "CCSD(T)": 1012.5, "ZBL": 935.0, "Kr–C": 897.4, "Molière": 1158.2}, {"distance_Å": 0.7, "r²SCAN": 611.3, "LDA": 604.3, "PBE0": 611.3, "ωB97M-V": 612.9, "Hartree–Fock": 622.2, "MP2": 616.7, "CCSD(T)": 617.3, "ZBL": 559.3, "Kr–C": 532.0, "Molière": 712.4}, {"distance_Å": 0.8, "r²SCAN": 399.9, "LDA": 394.5, "PBE0": 400.2, "ωB97M-V": 401.5, "Hartree–Fock": 409.3, "MP2": 404.1, "CCSD(T)": 404.7, "ZBL": 347.7, "Kr–C": 327.9, "Molière": 448.0}, {"distance_Å": 0.9, "r²SCAN": 272.9, "LDA": 268.4, "PBE0": 273.1, "ωB97M-V": 274.3, "Hartree–Fock": 281.4, "MP2": 275.9, "CCSD(T)": 276.6, "ZBL": 222.8, "Kr–C": 208.1, "Molière": 286.4}, {"distance_Å": 1.0, "r²SCAN": 191.4, "LDA": 187.4, "PBE0": 191.4, "ωB97M-V": 192.5, "Hartree–Fock": 198.9, "MP2": 193.7, "CCSD(T)": 194.2, "ZBL": 146.3, "Kr–C": 135.0, "Molière": 185.4}, {"distance_Å": 1.1, "r²SCAN": 135.2, "LDA": 131.8, "PBE0": 135.2, "ωB97M-V": 136.4, "Hartree–Fock": 141.1, "MP2": 137.0, "CCSD(T)": 137.4, "ZBL": 98.15, "Kr–C": 89.13, "Molière": 121.3}, {"distance_Å": 1.2, "r²SCAN": 95.22, "LDA": 92.44, "PBE0": 95.24, "ωB97M-V": 96.42, "Hartree–Fock": 100.6, "MP2": 96.73, "CCSD(T)": 97.12, "ZBL": 67.07, "Kr–C": 59.6, "Molière": 79.99}, {"distance_Å": 1.3, "r²SCAN": 68.12, "LDA": 65.49, "PBE0": 68.01, "ωB97M-V": 68.76, "Hartree–Fock": 72.79, "MP2": 68.98, "CCSD(T)": 69.31, "ZBL": 46.61, "Kr–C": 40.27, "Molière": 53.12}, {"distance_Å": 1.4, "r²SCAN": 49.63, "LDA": 47.35, "PBE0": 49.52, "ωB97M-V": 50.17, "Hartree–Fock": 53.58, "MP2": 50.36, "CCSD(T)": 50.67, "ZBL": 32.9, "Kr–C": 27.43, "Molière": 35.49}, {"distance_Å": 1.5, "r²SCAN": 36.4, "LDA": 34.34, "PBE0": 36.19, "ωB97M-V": 36.74, "Hartree–Fock": 39.65, "MP2": 36.93, "CCSD(T)": 37.18, "ZBL": 23.55, "Kr–C": 18.81, "Molière": 23.83}, {"distance_Å": 1.6, "r²SCAN": 26.83, "LDA": 25.1, "PBE0": 26.66, "ωB97M-V": 27.18, "Hartree–Fock": 29.59, "MP2": 27.3, "CCSD(T)": 27.53, "ZBL": 17.08, "Kr–C": 12.97, "Molière": 16.07}, {"distance_Å": 1.8, "r²SCAN": 14.69, "LDA": 13.41, "PBE0": 14.56, "ωB97M-V": 14.96, "Hartree–Fock": 16.65, "MP2": 14.97, "CCSD(T)": 15.17, "ZBL": 9.298, "Kr–C": 6.246, "Molière": 7.396}, {"distance_Å": 2.0, "r²SCAN": 7.998, "LDA": 7.053, "PBE0": 7.898, "ωB97M-V": 8.162, "Hartree–Fock": 9.32, "MP2": 8.129, "CCSD(T)": 8.284, "ZBL": 5.265, "Kr–C": 3.05, "Molière": 3.446}, {"distance_Å": 2.2, "r²SCAN": 4.279, "LDA": 3.591, "PBE0": 4.213, "ωB97M-V": 4.366, "Hartree–Fock": 5.152, "MP2": 4.327, "CCSD(T)": 4.436, "ZBL": 3.077, "Kr–C": 1.506, "Molière": 1.621}, {"distance_Å": 2.4, "r²SCAN": 2.241, "LDA": 1.751, "PBE0": 2.209, "ωB97M-V": 2.283, "Hartree–Fock": 2.818, "MP2": 2.254, "CCSD(T)": 2.326, "ZBL": 1.843, "Kr–C": 0.75, "Molière": 0.769}, {"distance_Å": 2.6, "r²SCAN": 1.15, "LDA": 0.805, "PBE0": 1.144, "ωB97M-V": 1.166, "Hartree–Fock": 1.537, "MP2": 1.152, "CCSD(T)": 1.198, "ZBL": 1.126, "Kr–C": 0.376, "Molière": 0.368}, {"distance_Å": 2.8, "r²SCAN": 0.58, "LDA": 0.339, "PBE0": 0.591, "ωB97M-V": 0.583, "Hartree–Fock": 0.847, "MP2": 0.582, "CCSD(T)": 0.61, "ZBL": 0.698, "Kr–C": 0.19, "Molière": 0.177}, {"distance_Å": 3.0, "r²SCAN": 0.291, "LDA": 0.12, "PBE0": 0.309, "ωB97M-V": 0.288, "Hartree–Fock": 0.481, "MP2": 0.296, "CCSD(T)": 0.312, "ZBL": 0.437, "Kr–C": 0.096, "Molière": 0.085}, {"distance_Å": 3.25, "r²SCAN": 0.125, "LDA": 0.01, "PBE0": 0.145, "ωB97M-V": 0.121, "Hartree–Fock": 0.256, "MP2": 0.132, "CCSD(T)": 0.14, "ZBL": 0.247, "Kr–C": 0.041, "Molière": 0.035}, {"distance_Å": 3.5, "r²SCAN": 0.058, "LDA": -0.025, "PBE0": 0.073, "ωB97M-V": 0.056, "Hartree–Fock": 0.153, "MP2": 0.066, "CCSD(T)": 0.069, "ZBL": 0.141, "Kr–C": 0.018, "Molière": 0.014}, {"distance_Å": 3.75, "r²SCAN": 0.031, "LDA": -0.035, "PBE0": 0.04, "ωB97M-V": 0.03, "Hartree–Fock": 0.103, "MP2": 0.037, "CCSD(T)": 0.038, "ZBL": 0.081, "Kr–C": 0.008, "Molière": 0.006}], "closest_approach": {"about": "The turning point of a head-on collision with that energy in the centre-of-mass frame, by interpolating each method's energies.", "values": [{"energy_eV": 1, "distance_Å": {"r²SCAN": 2.641, "LDA": 2.546, "PBE0": 2.641, "ωB97M-V": 2.645, "Hartree–Fock": 2.744, "MP2": 2.642, "CCSD(T)": 2.654, "ZBL": 2.649, "Kr–C": 2.317, "Molière": 2.329}, "formulas'_errors_in_%_of_r²SCAN's_distance": {"ZBL": 0.3, "Kr–C": -12.3, "Molière": -11.8}, "of_the_methods_but_Hartree–Fock": {"spread_in_%_of_r²SCAN's_distance": 4.1, "against_ZBL": "they disagree on the sign"}}, {"energy_eV": 3, "distance_Å": {"r²SCAN": 2.311, "LDA": 2.251, "PBE0": 2.306, "ωB97M-V": 2.317, "Hartree–Fock": 2.379, "MP2": 2.313, "CCSD(T)": 2.322, "ZBL": 2.21, "Kr–C": 2.005, "Molière": 2.037}, "formulas'_errors_in_%_of_r²SCAN's_distance": {"ZBL": -4.4, "Kr–C": -13.2, "Molière": -11.9}, "of_the_methods_but_Hartree–Fock": {"spread_in_%_of_r²SCAN's_distance": 3.0, "against_ZBL": "all stop the atoms farther apart"}}, {"energy_eV": 10, "distance_Å": {"r²SCAN": 1.927, "LDA": 1.892, "PBE0": 1.923, "ωB97M-V": 1.934, "Hartree–Fock": 1.976, "MP2": 1.933, "CCSD(T)": 1.938, "ZBL": 1.775, "Kr–C": 1.671, "Molière": 1.722}, "formulas'_errors_in_%_of_r²SCAN's_distance": {"ZBL": -7.9, "Kr–C": -13.3, "Molière": -10.6}, "of_the_methods_but_Hartree–Fock": {"spread_in_%_of_r²SCAN's_distance": 2.4, "against_ZBL": "all stop the atoms farther apart"}}, {"energy_eV": 30, "distance_Å": {"r²SCAN": 1.563, "LDA": 1.543, "PBE0": 1.561, "ωB97M-V": 1.567, "Hartree–Fock": 1.595, "MP2": 1.569, "CCSD(T)": 1.571, "ZBL": 1.427, "Kr–C": 1.376, "Molière": 1.442}, "formulas'_errors_in_%_of_r²SCAN's_distance": {"ZBL": -8.7, "Kr–C": -12.0, "Molière": -7.8}, "of_the_methods_but_Hartree–Fock": {"spread_in_%_of_r²SCAN's_distance": 1.8, "against_ZBL": "all stop the atoms farther apart"}}, {"energy_eV": 100, "distance_Å": {"r²SCAN": 1.186, "LDA": 1.178, "PBE0": 1.186, "ωB97M-V": 1.189, "Hartree–Fock": 1.202, "MP2": 1.19, "CCSD(T)": 1.191, "ZBL": 1.095, "Kr–C": 1.072, "Molière": 1.146}, "formulas'_errors_in_%_of_r²SCAN's_distance": {"ZBL": -7.6, "Kr–C": -9.6, "Molière": -3.3}, "of_the_methods_but_Hartree–Fock": {"spread_in_%_of_r²SCAN's_distance": 1.2, "against_ZBL": "all stop the atoms farther apart"}}, {"energy_eV": 300, "distance_Å": {"r²SCAN": 0.874, "LDA": 0.87, "PBE0": 0.875, "ωB97M-V": 0.876, "Hartree–Fock": 0.882, "MP2": 0.877, "CCSD(T)": 0.878, "ZBL": 0.832, "Kr–C": 0.819, "Molière": 0.89}, "formulas'_errors_in_%_of_r²SCAN's_distance": {"ZBL": -4.8, "Kr–C": -6.3, "Molière": 1.7}, "of_the_methods_but_Hartree–Fock": {"spread_in_%_of_r²SCAN's_distance": 0.9, "against_ZBL": "all stop the atoms farther apart"}}, {"energy_eV": 1000, "distance_Å": {"r²SCAN": 0.601, "LDA": 0.599, "PBE0": 0.601, "ωB97M-V": 0.601, "Hartree–Fock": 0.603, "MP2": 0.602, "CCSD(T)": 0.602, "ZBL": 0.588, "Kr–C": 0.58, "Molière": 0.63}, "formulas'_errors_in_%_of_r²SCAN's_distance": {"ZBL": -2.2, "Kr–C": -3.4, "Molière": 4.8}, "of_the_methods_but_Hartree–Fock": {"spread_in_%_of_r²SCAN's_distance": 0.5, "against_ZBL": "all stop the atoms farther apart"}}, {"energy_eV": 3000, "distance_Å": {"r²SCAN": 0.4077, "LDA": 0.407, "PBE0": 0.4076, "ωB97M-V": 0.4078, "Hartree–Fock": 0.4084, "MP2": 0.4082, "CCSD(T)": 0.4082, "ZBL": 0.406, "Kr–C": 0.402, "Molière": 0.423}, "formulas'_errors_in_%_of_r²SCAN's_distance": {"ZBL": -0.4, "Kr–C": -1.4, "Molière": 3.8}, "of_the_methods_but_Hartree–Fock": {"spread_in_%_of_r²SCAN's_distance": 0.3, "against_ZBL": "all stop the atoms farther apart"}}]}, "momentum_transfer_cross_section": {"about": "The classical scattering integral of 1 − cos θ over the impact area, at that energy in the centre-of-mass frame, by our own quadrature. A calculated curve counts only where it's positive, so the pair's attraction is left out. The nuclear stopping is the energy that the moving atom loses to one at rest, integrated over the impact area, and so is that area times half its loss in a head-on collision. It's for the elements' mean masses, and leaves out electronic stopping.", "values": [{"energy_eV": 100, "area_Å²": {"r²SCAN": 5.27, "LDA": 5.18, "PBE0": 5.27, "ωB97M-V": 5.3, "Hartree–Fock": 5.44, "MP2": 5.31, "CCSD(T)": 5.32, "ZBL": 4.43, "Kr–C": 4.22, "Molière": 4.75}, "formulas'_errors_in_%_of_r²SCAN's_area": {"ZBL": -16.0, "Kr–C": -20.0, "Molière": -9.8}, "nuclear_stopping": {"Ar on Cs": {"energy_in_the_laboratory_eV": 130, "eV_Å²": {"r²SCAN": 244.0, "ZBL": 205.0}}, "Cs on Ar": {"energy_in_the_laboratory_eV": 433, "eV_Å²": {"r²SCAN": 811.0, "ZBL": 681.0}}}}, {"energy_eV": 300, "area_Å²": {"r²SCAN": 3.01, "LDA": 2.98, "PBE0": 3.01, "ωB97M-V": 3.02, "Hartree–Fock": 3.07, "MP2": 3.03, "CCSD(T)": 3.03, "ZBL": 2.63, "Kr–C": 2.54, "Molière": 2.97}, "formulas'_errors_in_%_of_r²SCAN's_area": {"ZBL": -12.6, "Kr–C": -15.4, "Molière": -1.3}, "nuclear_stopping": {"Ar on Cs": {"energy_in_the_laboratory_eV": 390, "eV_Å²": {"r²SCAN": 417.0, "ZBL": 365.0}}, "Cs on Ar": {"energy_in_the_laboratory_eV": 1298, "eV_Å²": {"r²SCAN": 1390.0, "ZBL": 1210.0}}}}, {"energy_eV": 1000, "area_Å²": {"r²SCAN": 1.45, "LDA": 1.44, "PBE0": 1.45, "ωB97M-V": 1.45, "Hartree–Fock": 1.47, "MP2": 1.46, "CCSD(T)": 1.46, "ZBL": 1.37, "Kr–C": 1.33, "Molière": 1.58}, "formulas'_errors_in_%_of_r²SCAN's_area": {"ZBL": -5.7, "Kr–C": -8.2, "Molière": 8.9}, "nuclear_stopping": {"Ar on Cs": {"energy_in_the_laboratory_eV": 1301, "eV_Å²": {"r²SCAN": 670.0, "ZBL": 631.0}}, "Cs on Ar": {"energy_in_the_laboratory_eV": 4327, "eV_Å²": {"r²SCAN": 2230.0, "ZBL": 2100.0}}}}, {"energy_eV": 3000, "area_Å²": {"r²SCAN": 0.701, "LDA": 0.698, "PBE0": 0.701, "ωB97M-V": 0.701, "Hartree–Fock": 0.705, "MP2": 0.703, "CCSD(T)": 0.704, "ZBL": 0.683, "Kr–C": 0.669, "Molière": 0.768}, "formulas'_errors_in_%_of_r²SCAN's_area": {"ZBL": -2.6, "Kr–C": -4.6, "Molière": 9.5}, "nuclear_stopping": {"Ar on Cs": {"energy_in_the_laboratory_eV": 3902, "eV_Å²": {"r²SCAN": 972.0, "ZBL": 947.0}}, "Cs on Ar": {"energy_in_the_laboratory_eV": 12981, "eV_Å²": {"r²SCAN": 3230.0, "ZBL": 3150.0}}}}]}, "electronic_states": {"about": "In r²SCAN. The screening is the energy as a share of the bare nuclei's repulsion. The spin is the excess of electrons with one spin over those with the other, or 2S. Where S² is well over S(S + 1), the determinant mixes several spin states, and its spin needn't be the true ground state's. Other methods' spins are given where their lowest configuration's differs. A dipole is positive if the second atom's end is. The next configuration's energy is over the lowest's, and is given only where one that was run lies within 1 eV. It has to differ in its numbers of σ, π, δ or φ electrons, or of doubly filled orbitals.", "values": [{"distance_Å": 0.25, "screening": 0.178, "electrons": "28 σ, 29 π, 12 δ, 4 φ", "spin": 1, "S²": 0.79, "highest_filled_level_eV": -3.83, "dipole_D": 2.48, "spin_in_other_methods": {"Hartree–Fock": 3}, "next_configuration_eV": 0.13, "starts_tried": 22}, {"distance_Å": 0.3, "screening": 0.14, "electrons": "29 σ, 31 π, 12 δ, 1 φ", "spin": 3, "S²": 4.02, "highest_filled_level_eV": -4.13, "dipole_D": 0.85, "starts_tried": 16}, {"distance_Å": 0.35, "screening": 0.11, "electrons": "29 σ, 32 π, 12 δ", "spin": 1, "S²": 0.75, "highest_filled_level_eV": -4.0, "dipole_D": 1.04, "starts_tried": 12}, {"distance_Å": 0.4, "screening": 0.0886, "electrons": "29 σ, 32 π, 12 δ", "spin": 1, "S²": 0.75, "highest_filled_level_eV": -3.83, "dipole_D": -2.44, "starts_tried": 11}, {"distance_Å": 0.45, "screening": 0.0727, "electrons": "29 σ, 32 π, 12 δ", "spin": 1, "S²": 0.76, "highest_filled_level_eV": -4.47, "dipole_D": -4.96, "starts_tried": 8}, {"distance_Å": 0.5, "screening": 0.0607, "electrons": "30 σ, 31 π, 12 δ", "spin": 1, "S²": 0.76, "highest_filled_level_eV": -4.02, "dipole_D": -4.86, "starts_tried": 9}, {"distance_Å": 0.6, "screening": 0.0423, "electrons": "30 σ, 31 π, 12 δ", "spin": 1, "S²": 0.76, "highest_filled_level_eV": -3.28, "dipole_D": -2.49, "starts_tried": 12}, {"distance_Å": 0.7, "screening": 0.03, "electrons": "30 σ, 31 π, 12 δ", "spin": 1, "S²": 0.75, "highest_filled_level_eV": -3.51, "dipole_D": -0.27, "starts_tried": 11}, {"distance_Å": 0.8, "screening": 0.0224, "electrons": "30 σ, 31 π, 12 δ", "spin": 1, "S²": 0.76, "highest_filled_level_eV": -3.99, "dipole_D": 1.08, "next_configuration_eV": 0.25, "starts_tried": 13}, {"distance_Å": 0.9, "screening": 0.0172, "electrons": "30 σ, 32 π, 11 δ", "spin": 1, "S²": 0.75, "highest_filled_level_eV": -3.25, "dipole_D": 0.02, "starts_tried": 15}, {"distance_Å": 1.0, "screening": 0.0134, "electrons": "30 σ, 32 π, 11 δ", "spin": 1, "S²": 0.75, "highest_filled_level_eV": -2.14, "dipole_D": -0.1, "next_configuration_eV": 0.45, "starts_tried": 17}, {"distance_Å": 1.1, "screening": 0.0104, "electrons": "31 σ, 32 π, 10 δ", "spin": 3, "S²": 3.76, "highest_filled_level_eV": -2.72, "dipole_D": 0.88, "spin_in_other_methods": {"ωB97M-V": 1}, "next_configuration_eV": 0.22, "starts_tried": 23}, {"distance_Å": 1.2, "screening": 0.00802, "electrons": "31 σ, 32 π, 10 δ", "spin": 3, "S²": 3.76, "highest_filled_level_eV": -2.62, "dipole_D": 0.61, "next_configuration_eV": 0.72, "starts_tried": 24}, {"distance_Å": 1.3, "screening": 0.00621, "electrons": "32 σ, 32 π, 9 δ", "spin": 1, "S²": 0.77, "highest_filled_level_eV": -2.57, "dipole_D": 0.55, "next_configuration_eV": 0.57, "starts_tried": 18}, {"distance_Å": 1.4, "screening": 0.00487, "electrons": "32 σ, 32 π, 9 δ", "spin": 1, "S²": 0.83, "highest_filled_level_eV": -1.98, "dipole_D": -0.56, "next_configuration_eV": 0.16, "starts_tried": 18}, {"distance_Å": 1.5, "screening": 0.00383, "electrons": "33 σ, 32 π, 8 δ", "spin": 1, "S²": 0.75, "highest_filled_level_eV": -2.36, "dipole_D": -1.99, "next_configuration_eV": 0.85, "starts_tried": 14}, {"distance_Å": 1.6, "screening": 0.00301, "electrons": "33 σ, 32 π, 8 δ", "spin": 1, "S²": 0.75, "highest_filled_level_eV": -2.38, "dipole_D": -1.61, "starts_tried": 9}, {"distance_Å": 1.8, "screening": 0.00185, "electrons": "33 σ, 32 π, 8 δ", "spin": 1, "S²": 0.75, "highest_filled_level_eV": -2.3, "dipole_D": -0.49, "starts_tried": 8}, {"distance_Å": 2.0, "screening": 0.00112, "electrons": "33 σ, 32 π, 8 δ", "spin": 1, "S²": 0.75, "highest_filled_level_eV": -2.22, "dipole_D": -0.02, "starts_tried": 8}, {"distance_Å": 2.2, "screening": 0.00066, "electrons": "33 σ, 32 π, 8 δ", "spin": 1, "S²": 0.75, "highest_filled_level_eV": -2.18, "dipole_D": -0.14, "starts_tried": 8}, {"distance_Å": 2.4, "screening": 0.000377, "electrons": "33 σ, 32 π, 8 δ", "spin": 1, "S²": 0.75, "highest_filled_level_eV": -2.16, "dipole_D": -0.53, "starts_tried": 8}, {"distance_Å": 2.6, "screening": 0.00021, "electrons": "33 σ, 32 π, 8 δ", "spin": 1, "S²": 0.75, "highest_filled_level_eV": -2.16, "dipole_D": -0.95, "starts_tried": 8}, {"distance_Å": 2.8, "screening": 0.000114, "electrons": "33 σ, 32 π, 8 δ", "spin": 1, "S²": 0.75, "highest_filled_level_eV": -2.17, "dipole_D": -1.27, "starts_tried": 8}, {"distance_Å": 3.0, "screening": 6.12e-05, "electrons": "33 σ, 32 π, 8 δ", "spin": 1, "S²": 0.75, "highest_filled_level_eV": -2.18, "dipole_D": -1.46, "starts_tried": 8}, {"distance_Å": 3.25, "screening": 2.85e-05, "electrons": "33 σ, 32 π, 8 δ", "spin": 1, "S²": 0.75, "highest_filled_level_eV": -2.19, "dipole_D": -1.54, "starts_tried": 8}, {"distance_Å": 3.5, "screening": 1.44e-05, "electrons": "33 σ, 32 π, 8 δ", "spin": 1, "S²": 0.75, "highest_filled_level_eV": -2.21, "dipole_D": -1.48, "starts_tried": 8}, {"distance_Å": 3.75, "screening": 8.24e-06, "electrons": "33 σ, 32 π, 8 δ", "spin": 1, "S²": 0.75, "highest_filled_level_eV": -2.23, "dipole_D": -1.32, "starts_tried": 8}]}, "convergence_with_the_basis": [{"distance_Å": 0.4, "r²SCAN_eV": {"double_zeta": 3196.1, "triple_zeta": 3156.3, "quadruple_zeta": 3149.2}, "triple_over_quadruple_in_%": 0.2}, {"distance_Å": 0.9, "r²SCAN_eV": {"double_zeta": 280.3, "triple_zeta": 272.9, "quadruple_zeta": 272.0}, "triple_over_quadruple_in_%": 0.3}, {"distance_Å": 1.6, "r²SCAN_eV": {"double_zeta": 27.16, "triple_zeta": 26.83, "quadruple_zeta": 26.72}, "triple_over_quadruple_in_%": 0.4}, {"distance_Å": 2.4, "r²SCAN_eV": {"double_zeta": 2.31, "triple_zeta": 2.241, "quadruple_zeta": 2.232}, "triple_over_quadruple_in_%": 0.4}], "against_VASP": {"about": "How close VASP's PAW files can come. These are other runs than those above: r²SCAN without spin and with Fermi smearing of 0.3 eV, for the pair and its atoms, so that both codes treat spin and occupations alike. The values are free energies. VASP had its PBE-made files, a cubic box of 11 Å and the stated cutoff. Its error is against PySCF with all electrons, and includes those of its frozen cores, its overlapping spheres, its cutoff and its box, and that of PySCF's basis. The box's reached 3.5% in tests with Cs, at 3 eV. VASP's error is given as a percentage only where the all-electron repulsion is over 3 eV. A null is a run that didn't converge or finish, as VASP's may not where its spheres overlap far.", "values": [{"distance_Å": 0.9, "all_electrons_eV": 273.0, "VASP_eV": {"Ar and Cs_sv at 400 eV": 306.5, "Ar_GW and Cs_sv_GW at 900 eV": 278.0}, "error_in_%": {"Ar and Cs_sv at 400 eV": 12.3, "Ar_GW and Cs_sv_GW at 900 eV": 1.8}}, {"distance_Å": 1.0, "all_electrons_eV": 191.4, "VASP_eV": {"Ar and Cs_sv at 400 eV": 214.8, "Ar_GW and Cs_sv_GW at 900 eV": 200.4}, "error_in_%": {"Ar and Cs_sv at 400 eV": 12.2, "Ar_GW and Cs_sv_GW at 900 eV": 4.7}}, {"distance_Å": 1.1, "all_electrons_eV": 135.3, "VASP_eV": {"Ar and Cs_sv at 400 eV": 149.9, "Ar_GW and Cs_sv_GW at 900 eV": 143.1}, "error_in_%": {"Ar and Cs_sv at 400 eV": 10.8, "Ar_GW and Cs_sv_GW at 900 eV": 5.8}}, {"distance_Å": 1.2, "all_electrons_eV": 95.67, "VASP_eV": {"Ar and Cs_sv at 400 eV": 105.0, "Ar_GW and Cs_sv_GW at 900 eV": 102.0}, "error_in_%": {"Ar and Cs_sv at 400 eV": 9.7, "Ar_GW and Cs_sv_GW at 900 eV": 6.6}}, {"distance_Å": 1.3, "all_electrons_eV": 68.03, "VASP_eV": {"Ar and Cs_sv at 400 eV": 74.4, "Ar_GW and Cs_sv_GW at 900 eV": 73.43}, "error_in_%": {"Ar and Cs_sv at 400 eV": 9.4, "Ar_GW and Cs_sv_GW at 900 eV": 7.9}}, {"distance_Å": 1.4, "all_electrons_eV": 49.38, "VASP_eV": {"Ar and Cs_sv at 400 eV": 53.72, "Ar_GW and Cs_sv_GW at 900 eV": 53.51}, "error_in_%": {"Ar and Cs_sv at 400 eV": 8.8, "Ar_GW and Cs_sv_GW at 900 eV": 8.4}}, {"distance_Å": 1.5, "all_electrons_eV": 36.33, "VASP_eV": {"Ar and Cs_sv at 400 eV": 39.16, "Ar_GW and Cs_sv_GW at 900 eV": 38.96}, "error_in_%": {"Ar and Cs_sv at 400 eV": 7.8, "Ar_GW and Cs_sv_GW at 900 eV": 7.2}}, {"distance_Å": 1.6, "all_electrons_eV": 26.82, "VASP_eV": {"Ar and Cs_sv at 400 eV": 28.63, "Ar_GW and Cs_sv_GW at 900 eV": 28.15}, "error_in_%": {"Ar and Cs_sv at 400 eV": 6.7, "Ar_GW and Cs_sv_GW at 900 eV": 4.9}}, {"distance_Å": 1.8, "all_electrons_eV": 14.69, "VASP_eV": {"Ar and Cs_sv at 400 eV": 15.37, "Ar_GW and Cs_sv_GW at 900 eV": 14.81}, "error_in_%": {"Ar and Cs_sv at 400 eV": 4.6, "Ar_GW and Cs_sv_GW at 900 eV": 0.8}}, {"distance_Å": 2.0, "all_electrons_eV": 7.995, "VASP_eV": {"Ar and Cs_sv at 400 eV": 8.234, "Ar_GW and Cs_sv_GW at 900 eV": 7.983}, "error_in_%": {"Ar and Cs_sv at 400 eV": 3.0, "Ar_GW and Cs_sv_GW at 900 eV": -0.2}}, {"distance_Å": 2.2, "all_electrons_eV": 4.266, "VASP_eV": {"Ar and Cs_sv at 400 eV": 4.341, "Ar_GW and Cs_sv_GW at 900 eV": 4.254}, "error_in_%": {"Ar and Cs_sv at 400 eV": 1.8, "Ar_GW and Cs_sv_GW at 900 eV": -0.3}}]}, "run_times": ["a free atom's levels in PySCF, in r²SCAN and then Hartree–Fock, to choose its frozen core, 2 runs (1 atoms): 3 to 6 s each on 16 vCPUs (AMD EPYC).", "all-electron runs of a free atom in PySCF: a search of its configurations in r²SCAN, and then LDA, PBE0, ωB97M-V, Hartree–Fock, MP2 and CCSD(T), 2 runs (1 atoms): 6 to 116 s each on 16 vCPUs (AMD EPYC, Intel Xeon).", "all-electron runs of the pair at each distance in PySCF: a search of its configurations in r²SCAN, and then LDA, PBE0, ωB97M-V, Hartree–Fock, MP2 and CCSD(T) (2 atoms): 3,904 s on 32 vCPUs (Intel Xeon).", "a search of the pair's configurations, in all-electron Hartree–Fock in PySCF (2 atoms): 842 s on 16 vCPUs (Intel Xeon).", "all-electron r²SCAN single points without spin in PySCF, of the pair and its atoms (2 atoms): 75 s on 16 vCPUs (AMD EPYC)."]}